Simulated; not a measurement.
{"formula": "LaCoAl", "space_group": "C2/m", "property": "optical response and colour of a metal", "method": {"name": "r²SCAN", "program": "dft", "known_error": "In our tests on 21 metals, its reflectance near 633 nm missed the measured one by 4 percentage points in the median, but by 19 to 28 in copper, TiN and AuAl₂, and in an earlier test by 38 in VN."}, "notes": ["The spectrum is that of independent particles, without local fields or spin–orbit coupling. The free electrons' damping isn't calculated, but taken as 0.1 eV. The transitions between bands are smeared by 0.1 eV, and their lifetimes, which would smooth peaks and dips, are left out.", "A reflectance is a flat surface's at normal incidence, and the colour is that of its mirror reflection in daylight. They and ε are means over polarisations. The film is free-standing and has that mean ε, and the sunlight is AM1.5G. The sphere is far smaller than the wavelength, and a value for a range is a mean over photon energy. The dip is the lowest clear local minimum from 390 to 750 nm, and its place is only rough.", "r²SCAN misplaces the f levels of La, so the transitions from or to them are unreliable.", "The lowest plasmon is taken as the first energy at which ε₁ rises through zero with an ε₂ under 2, or under 5 if that zero is sharp. The strongest peak of energy loss can lie far higher. Over 8 eV ε₁ often grazes zero, so the plasmon can be many eV wide, and another zero could have counted. Its energy hasn't been tested against measurement.", "The remaining notes are on the crystal's structure and ground state.", "r²SCAN puts the magnetic metals Cr, Fe and Co too low in energy beside many of their compounds, so one that has been made can seem unstable, most of all where that element is among its competing phases."], "values": {"unscreened_plasma_energy_of_free_electrons_eV": 2.75, "least_unscreened_plasma_energy_over_polarisations_eV": 2.18, "polarisation_of_plasmon_and_onset": "in the direction in which the crystal conducts best", "lowest_plasmon_eV": 14.25, "interband_onset_eV": null, "reflectance_percent": {"450 nm": 51, "550 nm": 50, "633 nm": 49, "650 nm": 50}, "permittivity_at_633_nm": {"ε1": 4.3, "ε2": 19}, "dip_in_reflectance": {"wavelength_nm": 500, "reflectance_percent": 48}, "interband_ε2": {"0.5 eV": 51, "0.75 eV": 41, "1 eV": 31, "1.25 eV": 27, "1.5 eV": 22, "2 eV": 19, "3 eV": 18, "5 eV": 7.6}, "colour_CIELAB": {"L*": 76, "a*": 1, "b*": -1, "C*": 1}, "sunlight_absorbed_by_an_opaque_piece_percent": 46, "daylight_through_a_10_nm_film_percent": 23, "width_of_hyperbolic_range_eV": 0.0, "absorption_of_a_small_sphere_in_water_um2_per_um3": {"400 to 700 nm": 13, "700 to 1350 nm": 5.5}, "mean_interband_ε2_from_800_to_2500_nm": 33}, "structure": {"cell": {"a": 11.428, "b": 4.489, "c": 4.924, "beta": 106.82}, "sites": [["La", "4i", 0.1284, 0, 0.3329], ["Co", "4i", 0.1903, 0, 0.8724], ["Al", "4i", 0.4045, 0, 0.1648]], "relaxed_in": "r²SCAN", "starting_structure": "a calculated one from the Alexandria database"}, "ground_state": {"method": "r²SCAN", "program": "dft", "energy_above_hull_meV_per_atom": 52, "magnetic_order": "none"}, "notes_on_the_results": {"notes": ["The free electrons' plasma energy is 2.75 eV (3.5 nearly perpendicular to the ab plane, 2.5 at 6° from a and 2.2 along b). The plasmon is given for light polarised in the direction in which the crystal conducts best. That polarisation's ε₁ first rises through zero at 0.55 eV, but with an ε₂ of 58 that is too damped to count as a plasmon. The lowest zero that is sharp, or has little loss, is the plasmon at 14.25 eV.", "For light polarised in the direction in which the crystal conducts best, the ε₂ of the transitions between bands is already over 1 at 0.3 eV, the lowest energy that is looked at, so no onset is given. A clear window, in which it stays under 1 just above the plasmon, is looked for only where the plasmon lies under 5 eV.", "At 633 nm, depending on the polarisation, the reflectance runs from 45 to 54%, a contrast of 9 points.", "The absorption of a small sphere of it in water has no strong, clear peak between 0.5 and 5 eV, but rises to 70 μm² per μm³ by 5 eV. The sphere's plasmon needs ε₁ near −3.5 and a small ε₂.", "From 2.28 eV to 3.08 eV, ε₁ is negative for one polarisation and positive for another, and that is the widest of several such stretches. But to count as hyperbolic it has to be larger in size than ε₂ in both, and no such range is 0.05 eV wide. Within that stretch it comes nearest at 2.86 eV, where ε is −4.2 + 22i at 17° from c and 3.5 + 18i at 34° from a."]}, "run_times": {"this_property": ["r²SCAN single point with independent-particle optics (6 atoms, 512 k-points, 70 empty bands, k·p interpolation between the k-points): 19 min on 4 vCPUs (AMD EPYC)."]}}